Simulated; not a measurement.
{"formula": "Fe2Rh4InAl", "space_group": "P4/mmm", "property": "plasma frequency and Fermi velocity", "method": {"name": "r²SCAN", "program": "The DFT code and BoltzTraP2 26.3.1", "known_error": "In our tests on 28 metals, its plasma frequencies missed the measured ones by 13% in the median and were mostly too high, most of all in the magnets Fe and FeSn, at 1.7 and 2.6 times the measured."}, "notes": ["BoltzTraP2 interpolated the bands from 432 irreducible k-points. The sums over the Fermi surface are at 300 K, without spin–orbit coupling. The plasma frequency is Drude's, unscreened. All electrons are taken to have one mean free path λ, which isn't calculated. Correlations that make electrons heavier are left out.", "These are the figures of the magnetic order that is given, and can change much with that order.", "The remaining notes are on the crystal's structure and ground state.", "r²SCAN puts the magnetic metals Cr, Fe and Co too low in energy beside many of their compounds, so one that has been made can seem unstable, most of all where that element is among its competing phases.", "r²SCAN can give a metal moments that are too large, or that the real one lacks, and can choose the wrong order."], "structure": {"cell": {"a": 4.225, "c": 6.331}, "sites": [["Fe", "1a", 0, 0, 0], ["Fe", "1d", 0.5, 0.5, 0.5], ["Rh", "4i", 0, 0.5, 0.2338], ["In", "1b", 0, 0, 0.5], ["Al", "1c", 0.5, 0.5, 0]], "relaxed_in": "r²SCAN", "starting_structure": "a calculated one from the Open Quantum Materials Database"}, "values": {"plasma_frequency_eV": 4.52, "rms_fermi_velocity_1e5_m_per_s": 5.09, "resistivity_times_mean_free_path_1e-16_ohm_m2": 16.4, "lowest_plasma_frequency_eV": 4.25, "highest_plasma_frequency_eV": 5.01, "resistivity_times_mean_free_path_along_best_axis_1e-16_ohm_m2": 12.8, "resistivity_times_mean_free_path_along_worst_axis_1e-16_ohm_m2": 19.0, "spin_polarisation_of_current_percent": 76}, "ground_state": {"method": "r²SCAN", "program": "dft", "energy_above_hull_meV_per_atom": 7, "magnetic_order": "ferromagnetic"}, "notes_on_the_results": {"notes": ["The plasma frequency is 4.25 eV in the ab plane and 5.01 along c, with a root mean square of 4.52.", "The resistivity times λ is 19.0 × 10⁻¹⁶ Ω m² in the ab plane and 12.8 along c, with a harmonic mean of 16.4.", "The mean plasma frequency is 4.24 eV for the majority spin and 1.55 eV for the minority spin, which add in squares. In these sums the two spins have 0.12 and 0.31 states per eV and atom, with root-mean-square velocities of 9.03 and 2.06 × 10⁵ m/s. With one relaxation time, the current's spin polarisation is 76%, in favour of the majority spin."]}, "run_times": {"this_property": ["r²SCAN single point with band energies, 5 runs (8 atoms, 810 k-points, spin-polarised): from 13 s (bands at 75 k-points) to 23 s (bands at 432 k-points) on 16 vCPUs (AMD EPYC), summing to 88 s.", "BoltzTraP2, band interpolation and Boltzmann transport, 3 runs (8 atoms, 15 bands): from 26 s (75 irreducible k-points) to 33 s (432 irreducible k-points) on 4 vCPUs (AMD EPYC), summing to 87 s.", "Together these used 29 vCPU-minutes."]}}